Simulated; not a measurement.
{"formula": "SrMg11", "space_group": "I4_1/amd", "property": "plasma frequency and Fermi velocity", "method": {"name": "r²SCAN", "program": "The DFT code and BoltzTraP2 26.3.1", "known_error": "In our tests on 28 metals, its plasma frequencies missed the measured ones by 13% in the median and were mostly too high, most of all in the magnets Fe and FeSn, at 1.7 and 2.6 times the measured."}, "notes": ["BoltzTraP2 interpolated the bands from 1881 irreducible k-points. The sums over the Fermi surface are at 300 K, without spin–orbit coupling. The plasma frequency is Drude's, unscreened. All electrons are taken to have one mean free path λ, which isn't calculated. Correlations that make electrons heavier are left out."], "values": {"plasma_frequency_eV": 3.38, "rms_fermi_velocity_1e5_m_per_s": 6.0, "resistivity_times_mean_free_path_1e-16_ohm_m2": 28.1, "lowest_plasma_frequency_eV": 3.14, "highest_plasma_frequency_eV": 3.49, "resistivity_times_mean_free_path_along_best_axis_1e-16_ohm_m2": 26.4, "resistivity_times_mean_free_path_along_worst_axis_1e-16_ohm_m2": 32.2}, "structure": {"origin_choice": 2, "cell": {"a": 12.38, "c": 7.955}, "sites": [["Sr", "4a", 0, 0.75, 0.125], ["Mg", "4b", 0, 0.25, 0.375], ["Mg", "8d", 0, 0, 0.5], ["Mg", "32i", 0.1235, 0.045, 0.1817]], "relaxed_in": "r²SCAN", "starting_structure": "a calculated one from the Alexandria database"}, "ground_state": {"method": "r²SCAN", "program": "dft", "energy_above_hull_meV_per_atom": 11, "magnetic_order": "none"}, "notes_on_the_results": {"notes": ["The plasma frequency is 3.49 eV in the ab plane and 3.14 along c, with a root mean square of 3.38. On their own k-mesh, these sums have 0.31 states per eV and atom at the Fermi level.", "The resistivity times λ is 26.4 × 10⁻¹⁶ Ω m² in the ab plane and 32.2 along c, with a harmonic mean of 28.1."]}, "run_times": {"this_property": ["r²SCAN single point with band energies, 12 runs (24 atoms, 96 k-points): from 12 s (bands at 26 k-points) to 2.4 min (bands at 714 k-points) on 16 vCPUs, summing to 10 min.", "BoltzTraP2, band interpolation and Boltzmann transport, 6 runs (24 atoms, 11 bands): from 4 s (120 irreducible k-points) to 26 s (1,881 irreducible k-points) on 4 vCPUs, summing to 53 s.", "Together these used 2.8 vCPU-hours."]}}